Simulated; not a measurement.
{"formula": "Mn5SiB2", "space_group": "I4/mcm", "property": "dilute substitutional solute", "of": {"solute": "Cu"}, "method": {"name": "r²SCAN supercell, relaxed in a fixed cell and corrected for its strain", "program": "dft", "known_error": "In pure non-magnetic metals, plain r²SCAN missed 22 measured heats of solution by 0.13 eV on average and up to 0.5, 32 changes of volume by 0.6 Å³ and up to 3.8, with transition metals' the worst, and 18 bindings with a vacancy by 0.07 eV and up to 0.2, and all three heats at saturation were 0.3 to 0.7 eV too high; no compound was checked; no magnet was checked in this functional."}, "notes": ["One atom of Cu took the place of one of Mn or Si or B in a ferromagnetic supercell of 80 atoms that repeats every 10.2 Å, and the atoms were relaxed in the fixed cell. Each of four unlike sites was calculated.", "An element's sites are numbered in the order in which the structure lists them.", "The remaining notes are on the crystal's structure and ground state.", "r²SCAN can give a metal moments that are too large, or that the real one lacks, and can choose the wrong order."], "structure": {"cell": {"a": 5.585, "c": 10.398}, "sites": [["Mn", "4c", 0, 0, 0], ["Mn", "16l", 0.1698, 0.6698, 0.1363], ["Si", "4a", 0, 0, 0.25], ["B", "8h", 0.3816, 0.8816, 0]], "relaxed_in": "r²SCAN", "starting_structure": "a calculated one from the Materials Project"}, "values": {"replaces": "Mn", "site": ["Mn", "4c", 0, 0, 0], "heat_of_solution_from_its_element_eV": 0.6, "chemical_potential_of_the_replaced_atom_for_that_heat_from_its_element_eV": -0.09, "heat_of_solution_at_saturation_eV": 0.76, "change_of_volume_Å3_per_solute_atom": 2.8, "solute_moment_μB": 0.1}, "ground_state": {"method": "r²SCAN", "program": "dft", "energy_above_hull_meV_per_atom": 28, "magnetic_order": "ferromagnetic"}, "notes_on_the_results": {"notes": ["Its heat of solution on Mn1 is 0.60 eV, counted from fcc Cu (space group Fm-3m). By these energies the host lies above a mixture of other phases, and so can't grow in equilibrium. The conditions that those would set stand in for its growth, and of them the one that favours the solute most is taken, with a chemical potential, counted from the element at 0 K, of −0.09 eV for Mn, in equilibrium with solid Mn₃Si from our own calculations and solid Mn₅Si₃ from the Materials Project. The heat would be 1.03 eV on Si, 1.34 eV on Mn2 and 2.14 eV on B, in the growth that favours each. So those differences needn't be site preferences. The Cu prefers the site of Mn1 to that of Si by 0.72 eV where the host is grown poorest in Mn, and the site of Mn1 to that of Si by 0.34 eV where it is poorest in Si or B. At saturation the heat on Mn1 is 0.76 eV, with chemical potentials, counted from the elements at 0 K, of −0.17 eV for Cu and −0.09 eV for Mn, in equilibrium with solid Mn₃Si from our own calculations, solid Mn₂Cu from our own calculations and solid Mn₅Si₃ from the Materials Project. That heat depends on how stable solid Mn₃Si and solid Mn₂Cu really are, for which only a predicted structure was used. The higher the heat at saturation, the less dissolves. The host lies 28 meV per atom above its competing phases of other formulas, and is taken as level with them for the chemical potentials, which is a convention: setting them by the host and some of those phases could move a heat by many times that much.", "With the Cu on Mn1, relaxing moves the nearest atoms: 4 B by 0.04 Å outwards; 8 Mn by 0.01 Å outwards; 2 Si by 0.05 Å outwards. The Cu stays on the site, and as nearest neighbours has 4 B at 2.27 Å, 8 Mn at 2.52 Å and 2 Si at 2.65 Å. By the cell's stress and the host's bulk modulus, each atom of Cu would swell the crystal by 2.8 Å³, or 27% of a mean atom's volume. The Cu has a moment of 0.11 μB, along the host's. It changes the crystal's net moment by +0.55 μB.", "On Si the Cu would change the volume by +5.1 Å³, has a moment of 0.21 μB along the host's, and has 10 Mn at 2.41 to 2.60 Å. On Mn2 it would change the volume by +1.1 Å³, has next to no moment, and has 3 B at 2.22 to 2.34 Å, 2 Si at 2.37 Å and 4 Mn at 2.57 to 2.63 Å. On B it would change the volume by +13.8 Å³, has a moment of 0.12 μB along the host's, and has 1 B at 2.07 Å and 8 Mn at 2.30 to 2.35 Å.", "No site between the atoms was calculated. Each cell was relaxed again after the Cu had been pushed 0.3 Å off its place, so that no symmetry could hold it. That gained no more than 0.02 eV. A lower form may still have been missed. Zero-point motion and the entropy of vibrations are left out."]}, "run_times": {"this_property": ["Choice of a supercell: 2 s on 16 vCPUs (AMD EPYC).", "r²SCAN single point (16 atoms, 960 k-points, spin-polarised): 2.5 min on 16 vCPUs (AMD EPYC).", "r²SCAN single point, 14 runs (spin-polarised): from 49 s (80 atoms, 3×3×3 k-mesh) to 18 min (80 atoms, 192 k-points) on 16 vCPUs (AMD EPYC), summing to 60 min.", "r²SCAN relaxation in a fixed cell, 12 runs (80 atoms, 3×3×3 k-mesh, spin-polarised): from 63 s (4 steps) to 6.2 min (6 steps) on 16 vCPUs (AMD EPYC), summing to 41 min.", "Together these used 28 vCPU-hours.", "Its runs, timed or not, include those on the perfect crystal, but not any shared ones behind its elements' energies and its competing phases."]}}